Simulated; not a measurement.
{"formula": "YbPdSn", "space_group": "P-62m", "property": "surface energy and work function", "of": {"face": "(1 0 -1 0)", "termination": "half a plane of YbPdSn, with Sn at 1.75 Å beneath it as cut"}, "method": {"name": "r²SCAN on a slab", "program": "dft", "known_error": "In our r²SCAN tests, work functions were 0.2 eV too low on average and up to 0.7 (37 faces of 16 crystals), and five elements' mean surface energies within 21% of measurement; compounds' are untested."}, "notes": ["The surface stress is rough: in our test on one face of a metal, it went from 0.8 to 1.9 N/m with the mesh and the thickness.", "The cut leaves half of one plane on each side, and a face that ends in a whole plane can have very different values.", "The cut breaks 13.6 Yb–Pd (3.02 to 3.08 Å), 13.6 Yb–Sn (3.33 Å) and 10.2 Pd–Sn (2.79 to 2.84 Å) bonds per nm², for the two new faces together.", "The slab is bare and stoichiometric. A learned potential (PET-OMat) chose its cut and starting positions, from which r²SCAN relaxed it. A reconstruction may have been missed, and no other thickness was tried.", "The values leave out spin–orbit coupling.", "The remaining notes are on the crystal's structure and ground state.", "A real form can lie above another if it is made at high pressure or temperature. DFT can also misrank two forms, as r²SCAN puts rutile above anatase, and hcp Co above bcc.", "r²SCAN binds trivalent Yb too weakly, by about 0.6 eV for each Yb atom beyond its usual error, and divalent YbCl₂ by 0.4, in our tests against measurement. It also puts Yb's filled 4f levels too high, which narrows the gap of a compound of divalent Yb or closes it."], "caution": "The crystal's structure or ground state is in some doubt; see the notes after the results.", "values": {"surface_energy_J_per_m2": 1.11, "work_function_eV": 3.77, "tensile_surface_stress_averaged_over_directions_N_per_m": 0.8, "outer_atoms_move_out_from_slab_middle_A": {"Sn": 0.02, "Pd": -0.27, "Yb": -0.23}}, "structure": {"cell": {"a": 7.631, "c": 3.859}, "sites": [["Yb", "3f", 0.4035, 0, 0], ["Pd", "1a", 0, 0, 0], ["Pd", "2d", "1/3", "2/3", 0.5], ["Sn", "3g", 0.7359, 0, 0.5]], "relaxed_in": "r²SCAN", "starting_structure": "a calculated one from the Materials Project", "slab": {"atoms": 36, "thickness_A": 13.2, "surface_cell": {"a": 3.86, "b": 15.26, "gamma": 90.0}}}, "ground_state": {"method": "r²SCAN", "program": "dft", "energy_above_hull_meV_per_atom": 19, "magnetic_order": "none"}, "notes_on_the_results": {"notes": ["Another cut of this face gives 1.12 J/m², as the mean of its two sides.", "The remaining notes are on the crystal's structure and ground state.", "The crystal lies 19 meV per atom above another structure of this formula, one from the Materials Project in space group Pnma.", "Spin–orbit coupling takes the ground state's density of states at the Fermi level from 1.07 to 2.15 per eV per atom. So large a change may come from a sharp peak, and is then unreliable."]}, "run_times": {"this_property": ["The learned potential PET-OMat, first guess at the structure, which DFT may not use (9 atoms): 10 s on 4 vCPUs (AMD EPYC).", "The learned potential PET-OMat, screening and relaxations of candidate slabs, 3 runs (at most 112 atoms): from 38 s (1 face) to 2.7 min (11 faces) on 16 vCPUs, summing to 4.1 min.", "r²SCAN relaxation in a fixed cell, 5 runs (cell with vacuum): from 24 s (27 atoms, 25 k-points, 6 steps) to 6.5 min (72 atoms, 15 k-points, 5 steps) on 16 vCPUs, summing to 15 min.", "r²SCAN single point, 7 runs: from 75 s (36 atoms, 49 k-points, cell with vacuum) to 8.3 min (72 atoms, 28 k-points, cell with vacuum) on 16 vCPUs, summing to 17 min.", "r²SCAN single point, 3 runs (9 atoms): from 44 s (1,088 k-points) to 2.7 min (1,176 k-points) on 4 vCPUs (Intel Xeon), summing to 5.8 min.", "Together these used 10 vCPU-hours.", "These runs were for 5 cuts of its faces together."]}}